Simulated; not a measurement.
{"formula": "Ba3AlSn2", "space_group": "Pnma", "property": "Mössbauer parameters", "of": {"nucleus": "119Sn"}, "method": {"name": "r²SCAN", "program": "dft", "known_error": "In our tests its isomer shifts missed 27 measured ones by 0.12 mm/s on average, and its splittings were typically a quarter off, and too large for tin(II)."}, "notes": ["The parameters are for atoms at rest. Velocities are for the γ ray of 23.87 keV. The splitting has the sign of eQVzz, for the excited level's tabulated quadrupole moment Q of −132 mb (Stone, IAEA, INDC(NDS)-0833, 2021). A site's number counts its element's sites in the structure's order.", "The hyperfine field rests on the calculated magnetic order, leaves out its orbital and dipolar parts, and isn't given as a value. At Sb in Pd₂MnSb it was 15% too large (Phys. Rev. C 13, OSTI 7362589).", "The isomer shift is against CaSnO₃ or SnO₂, from the density at the nucleus by a straight line that is fitted to the measured shifts of 27 sites. How well it ranks similar crystals hasn't been tested.", "Spin–orbit coupling is left out, which can move the gradients at and beside Sn. In our tests it moved some heavy elements' by next to nothing, and Bi's in Bi₂Se₃ by over half.", "The gradients are those of the magnetic state, whose order, uneven filling of the orbitals or slight distortion can give a site a gradient or an asymmetry that the structure's symmetry forbids."], "caution": "The crystal's structure or ground state is in some doubt; see the notes after the results.", "structure": {"cell": {"a": 13.806, "b": 4.844, "c": 14.174}, "sites": [["Ba", "4c", 0.0708, 0.25, 0.1169], ["Ba", "4c", 0.1936, 0.25, 0.7989], ["Ba", "4c", 0.3784, 0.25, 0.0564], ["Al", "4c", 0.1415, 0.25, 0.3599], ["Sn", "4c", 0.3003, 0.25, 0.4808], ["Sn", "4c", 0.4595, 0.25, 0.8173]], "relaxed_in": "r²SCAN", "starting_structure": "a calculated one from the Alexandria database"}, "values": {"sites": {"Sn1": {"isomer_shift_mm_per_s": 1.96, "quadrupole_splitting_mm_per_s": 1.23, "Vzz_1e21_V_per_m2": -13.8, "asymmetry": 0.67, "Vzz_axis": "along b", "contact_hyperfine_field_T": null}, "Sn2": {"isomer_shift_mm_per_s": 1.92, "quadrupole_splitting_mm_per_s": -1.11, "Vzz_1e21_V_per_m2": 12.9, "asymmetry": 0.48, "Vzz_axis": "along b", "contact_hyperfine_field_T": null}}, "mean_isomer_shift_mm_per_s": 1.94}, "ground_state": {"method": "r²SCAN", "program": "dft", "energy_above_hull_meV_per_atom": 55, "magnetic_order": "antiferromagnetic"}, "notes_on_the_results": {"notes": ["At Sn1 the calculation gives a contact hyperfine field of −2.3 to +2.3 T, counted as positive along the crystal's net spin moment.", "At Sn2 the calculation gives a contact hyperfine field of −0.2 to +0.2 T, counted as positive along the crystal's net spin moment.", "By Löwdin's projections, Sn1's valence shell holds 1.37 s and 3.16 p electrons, of which the p orbital along the axis of Vzz holds 1.14 electrons, and the two across it 1.01 each on average; Sn2's valence shell holds 1.35 s and 3.09 p electrons, of which the p orbital along the axis of Vzz holds 0.88 electrons, and the two across it 1.10 each on average. These counts move charge from anions to cations, so they compare only between sites with like neighbours, and to about 0.03 electron. In our tests such counts followed large changes of a gradient, but not always those of about 10%. In a few test crystals an s electron was worth about +3.6 mm/s of shift, and a p electron −0.4.", "The remaining notes are on the crystal's structure and ground state.", "Only some starts reach its moments, and DFT often gives such a metal moments that the real one lacks, so this one's may not be real."]}, "run_times": {"this_property": ["r²SCAN single point with electric field gradients, 2 runs (48 atoms, spin-polarised): 7.1 min (36 k-points) and 11 min (54 k-points) on 16 vCPUs (Intel Xeon).", "r²SCAN single point (48 atoms, 54 k-points, spin-polarised): 20 min on 16 vCPUs (Intel Xeon).", "Together these used 10 vCPU-hours."]}}